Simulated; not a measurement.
{"formula": "SrIrGa3", "space_group": "I4mm", "property": "relaxed structure and formation energy", "method": {"name": "r²SCAN", "program": "dft", "known_error": "On alloys and other crystals with few anions or none in our tests, it missed measured formation enthalpies by 0.05 eV per atom and volumes by 1.5% on average. Its competing phases and elements may have used any of our builds. Put on one zero, their energies agreed within 0.13 meV per atom in nine of ten, but about one magnetic run in fifty ended in another state."}, "notes": ["A learned potential took the relaxation's first steps, and DFT finished it. No distortion of lower symmetry was looked for, except any that an order of spins or orbitals brings, so the crystal may be unstable against one.", "The values with spin–orbit coupling rest on a further run, with no atom moved. All the others leave it out.", "The hull is built from a list of measured and predicted phases of these elements, in the same method. Most of those were relaxed by a learned potential and then loosely by DFT, which in a few left the potential's cell as it was.", "In our tests the cohesive energies of 22 transition metals missed by 0.4 eV per atom on average, and a compound carries its elements' errors in proportion.", "The states at the Fermi level are averaged over about 0.1 eV.", "A label such as Ga1 counts that element's sites, in the structure's order.", "The formation energy is relative to fcc Sr (ferromagnetic in r²SCAN, unlike the real metal; the moments lower that metal by about 8 meV per Sr atom), fcc Ir and α-Ga."], "values": {"formation_energy_eV_per_atom": -0.562, "energy_above_hull_meV_per_atom": 44, "cohesive_energy_eV_per_atom": 4.05, "band_gap_eV": 0.0, "states_at_fermi_level_per_eV_per_atom": 0.47, "unenhanced_sommerfeld_coefficient_mJ_per_K2_per_mol_of_atoms": 1.11, "density_g_per_cm3": 7.99, "volume_Å3_per_atom": 20.33, "magnetic_order": "none", "formation_energy_with_spin_orbit_eV_per_atom": -0.553, "band_gap_with_spin_orbit_eV": 0.0, "states_at_fermi_level_with_spin_orbit_per_eV_per_atom": 0.47, "dimensions_of_bonding": 3, "is_polar": true, "nearest_neighbours_Å": {"Ir–Ga": 2.44, "Sr–Ga": 3.28}, "neighbours": {"Sr": "12 Ga (4 at 3.28, 4 at 3.39 and 4 at 3.47 Å) and 4 Ir at 3.40 Å", "Ir": "5 Ga (1 at 2.44 and 4 at 2.50 Å) and 4 Sr at 3.40 Å", "Ga1": "1 Ir at 2.44 Å, 4 Ga at 2.74 Å and 4 Sr at 3.28 Å", "Ga2": "2 Ir at 2.50 Å, 6 Ga (2 at 2.74 and 4 at 3.10 Å) and 4 Sr (2 at 3.39 and 2 at 3.47 Å) [distorted cuboctahedron]"}, "lowest_mixture_of_other_formulas": [{"formula": "Sr2Ir3Ga9", "space_group": "C2/c", "share_of_atoms": 0.56, "formation_energy_eV_per_atom": -0.584, "structure_is_from": "Alexandria"}, {"formula": "SrGa2", "space_group": "P6/mmm", "share_of_atoms": 0.24, "formation_energy_eV_per_atom": -0.602, "structure_is_from": "the Materials Project"}, {"formula": "SrIr2Ga2", "space_group": "Fddd", "share_of_atoms": 0.2, "formation_energy_eV_per_atom": -0.674, "structure_is_by_analogy": true}], "energy_above_that_mixture_meV_per_atom": 44}, "structure": {"cell": {"a": 4.391, "c": 10.542}, "sites": [["Sr", "2a", 0, 0, 0], ["Ir", "2a", 0, 0, 0.3675], ["Ga", "2a", 0, 0, 0.5992], ["Ga", "4b", 0, 0.5, 0.2545]], "relaxed_in": "r²SCAN", "before_relaxation": {"source": "a calculated one from the Open Quantum Materials Database", "space_group": "I4mm", "cell": {"a": 4.419, "c": 10.691}, "sites": [["Sr", "2a", 0, 0, 0], ["Ir", "2a", 0, 0, 0.3687], ["Ga", "2a", 0, 0, 0.5995], ["Ga", "4b", 0, 0.5, 0.2558]]}}, "notes_on_the_results": {"notes": ["Another structure of this formula, one from Alexandria in space group Cmcm, lies 23 meV per atom below the crystal. That structure has a formation energy of −0.585 eV per atom and 19.9 Å³ per atom, and is listed with 10 atoms in its primitive cell. On its own mesh of k-points, that structure's gap is zero in r²SCAN.", "No lower state came from starting with parallel or opposed spins."]}, "run_times": {"relaxation_and_ground_state": ["The learned potential PET-MAD, first guess at the structure, which DFT may not use (5 atoms): 15 s on 4 vCPUs (AMD EPYC).", "r²SCAN single point, 10 runs: from 6 s (5 atoms, 432 k-points, light settings) to 35 s (10 atoms, 216 k-points, spin-polarised, light settings) on 4 vCPUs (Intel Xeon), summing to 2.4 min.", "r²SCAN single point (10 atoms, 256 k-points, spin-polarised, light settings): 16 s on 16 vCPUs (Intel Xeon).", "r²SCAN relaxation (5 atoms, 400 k-points, 6 steps): 15 s on 4 vCPUs (Intel Xeon).", "r²SCAN single point with band energies (5 atoms, 512 k-points, bands at 199 k-points): 21 s on 4 vCPUs (Intel Xeon).", "r²SCAN single point with density of states (5 atoms, 243 k-points, 1,944-point k-mesh for the density of states): 31 s on 4 vCPUs (Intel Xeon).", "r²SCAN+SOC single point with density of states (5 atoms, 243 k-points, 1,944-point k-mesh for the density of states): 20 s on 16 vCPUs (Intel Xeon).", "Together these used 25 vCPU-minutes."]}}